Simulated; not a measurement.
{"formula": "Ba4HfO6", "space_group": "R-3c", "property": "core-level shift in X-ray photoemission", "of": {"line": "O 1s", "reference": "IrO₂, in space group 136"}, "method": {"name": "r²SCAN without spin–orbit coupling, with a core electron taken out of one atom in a supercell of 44 atoms, and the valence electrons relaxed (ΔSCF). Our own script subtracts the reference crystal's result", "program": "VASP 6.6.1, with our DFT code and pydefect 0.10.1 for a charged supercell's images", "known_error": "In our tests on 16 lines of oxides with a gap, 11 shifts were 0.4 to 1.5 eV above the measured ones, by 1.1 on average, and the others, which were Ti's and those of the narrow-gap Bi₂O₂Se, were up to 0.8 below them."}, "notes": ["The hole leaves the supercell charged. The screening part includes a correction of +0.56 eV for its periodic images, with the electrons' permittivity of 3.9 to 4.2 that our DFT code gives in r²SCAN.", "Counted from the valence band's top, as the known error's measurements of such crystals are too, a shift tells as much of that top as of the atom's charge. Counted from the Fermi level, as most spectra are, the line would lie higher by up to that top's real distance from the conduction band. The top is r²SCAN's, whose error differs between kinds of state, so a small shift between two crystals with unlike tops may be the functional's.", "A positive shift is a higher binding energy than the reference's. The initial-state part is from the level's depth in the ground state, and the screening part is positive where the hole is screened less well than in the reference. Satellites, vibrations and surfaces are left out.", "The level's depth is from the crystal's own cell, and the screening part from two runs of the supercell with the same settings, with the hole and without. There the hole's atom is a species of its own, and the others may have softer PAW files.", "The reference was calculated at its measured structure.", "The remaining notes are on the crystal's structure and ground state.", "The gap in r²SCAN is typically 20 to 30% too narrow, by our tests."], "values": {"binding_energy_from_the_valence_band_top_eV": 527.45, "binding_energy_shift_eV": -2.55, "initial_state_part_eV": -3.9, "screening_part_eV": 1.34, "counted_from": "the valence band's top", "reference_counted_from": "the Fermi level"}, "structure": {"cell": {"a": 10.391, "c": 12.909}, "sites": [["Ba", "6a", 0, 0, 0.25], ["Ba", "18e", 0.3612, 0, 0.25], ["Hf", "6b", 0, 0, 0], ["O", "36f", 0.0229, 0.1762, 0.4043]], "relaxed_in": "r²SCAN", "starting_structure": "a calculated one from the Alexandria database"}, "ground_state": {"method": "r²SCAN", "program": "our DFT code", "energy_above_hull_meV_per_atom": 58, "magnetic_order": "none"}, "run_times": {"this_property": ["Our DFT code, r²SCAN DFPT permittivity and Born charges with their ground state (22 atoms, 3×3×3 k-mesh, further k-points of its own for the field's response): 22 s on 16 vCPUs (AMD EPYC).", "pydefect, image-charge correction: 2 s on 4 vCPUs (Intel Xeon).", "Its runs, timed or not, include those on its reference."]}}